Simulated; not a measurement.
{"formula": "Li4PbCu3F12", "space_group": "Im-3", "property": "Bader charges", "method": {"name": "r²SCAN+U (U = 3 eV on Cu), with Bader's analysis of the density", "program": "our DFT code", "known_error": "In our tests on over 100 crystals, our DFT code's and VASP's mean charges of an element differed by 0.01 e in the median, and by about 0.3 e at most, in perchlorates, where our DFT code's match a calculation with all the electrons."}, "notes": ["A Bader charge is not an oxidation state: in a salt it's usually smaller, and in an alloy it also counts how the atoms share the space.", "Our own script averages the atoms' charges, and gives any maximum of the density on a bond between two like atoms of a non-metal or metalloid to those atoms.", "The values leave out spin–orbit coupling.", "The remaining notes are on the crystal's structure and ground state.", "In our tests on five chlorides and bromides, the gap in r²SCAN with a U was up to 1.5 eV too narrow. We have tested no fluoride, whose gap may be several eV too narrow.", "r²SCAN+U can choose the wrong magnetic order, or give one to a crystal that really has none.", "Where Cu is beyond divalent, the gap and the moments can be false: r²SCAN with a U gave both to LaCuO₃, whose films are paramagnetic metals (Wang et al., arXiv:2504.07369, 2025)."], "caution": "The crystal's structure or ground state is in some doubt; see the notes after the results.", "structure": {"cell": {"a": 7.446}, "sites": [["Li", "8c", 0.25, 0.25, 0.25], ["Pb", "2a", 0, 0, 0], ["Cu", "6b", 0, 0.5, 0.5], ["F", "24g", 0, 0.175, 0.3133]], "relaxed_in": "r²SCAN+U (U = 3 eV on Cu)", "starting_structure": "a calculated one from the Alexandria database"}, "values": {"mean_charges_e": {"Li": 0.92, "Pb": 1.63, "Cu": 1.41, "F": -0.79}, "mean_basin_volumes_Å3": {"Li": 2.8, "Pb": 17.9, "Cu": 9.9, "F": 12.3}}, "ground_state": {"method": "r²SCAN+U", "program": "our DFT code", "energy_above_hull_meV_per_atom": 0, "magnetic_order": "ferromagnetic", "kind_of_order_is_decided_in_this_method": false}, "notes_on_the_results": {"notes": ["The remaining notes are on the crystal's structure and ground state.", "The magnetic order is undecided, since the lowest states are too close to rank with confidence.", "The gap depends on the order: in r²SCAN+U and on the same k-points, another state, with opposed spins and no net moment, has a gap that is 0.08 eV wider."]}, "run_times": {"this_property": ["Our DFT code, r²SCAN+U single point with Bader charges (20 atoms, 6×6×6 k-mesh, spin-polarised): 50 s on 4 vCPUs (Intel Xeon)."]}}